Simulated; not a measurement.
{"formula": "Mn3B7O13I", "space_group": "F-43c", "property": "electric field gradients and quadrupole couplings", "method": {"name": "r²SCAN+U (U = 1.7 eV on Mn)", "program": "dft", "known_error": "In our tests on 74 crystals, none a known magnet or with a U, 83 quadrupole couplings lay typically 10% from the measured ones, but small ones can be far off, and in four salts with nearly degenerate d orbitals Fe's Mössbauer splittings were mostly 1.6 to 3 times too large."}, "notes": ["The gradients are for atoms at rest. Vzz is the tensor's principal value of largest size. A coupling is the size of eQVzz/h, for the isotope's tabulated quadrupole moment Q (Stone, IAEA, INDC(NDS)-0833, 2021). A site's number counts its element's sites in the structure's order.", "Spin–orbit coupling is left out, which can move the gradients at and beside I. In our tests it moved some heavy elements' by next to nothing, and Bi's in Bi₂Se₃ by over half.", "The gradients are those of the magnetic state, whose order, uneven filling of the orbitals or slight distortion can give a site a gradient or an asymmetry that the structure's symmetry forbids. Where it makes a site's atoms differ, the largest is given. An NQR line leaves out the hyperfine field of that order, which would split it.", "The remaining notes are on the crystal's structure and ground state.", "In our tests on oxides of divalent Mn or Ni, the gap in r²SCAN with a U was mostly too narrow, by up to 1.8 eV.", "r²SCAN+U can choose the wrong magnetic order, or give one to a crystal that really has none."], "caution": "Some of these results are doubtful; see the notes after them.", "values": {"sites": {"Mn": {"Vzz_1e21_V_per_m2": 9.33, "asymmetry": 0.0, "isotope": "55Mn", "quadrupole_coupling_size_MHz": 74.5, "highest_NQR_line_MHz": 22.3}, "B1": {"Vzz_1e21_V_per_m2": -0.22, "asymmetry": 0.0, "Vzz_axis": "along ⟨100⟩", "isotope": "11B", "quadrupole_coupling_size_MHz": 0.214, "highest_NQR_line_MHz": 0.107}, "B2": {"Vzz_1e21_V_per_m2": 1.38, "asymmetry": 0.0, "Vzz_axis": "along ⟨111⟩", "isotope": "11B", "quadrupole_coupling_size_MHz": 1.35, "highest_NQR_line_MHz": 0.675}, "O1": {"Vzz_1e21_V_per_m2": 0.0}, "O2": {"Vzz_1e21_V_per_m2": -9.1, "asymmetry": 0.83, "isotope": "17O", "quadrupole_coupling_size_MHz": 5.63, "highest_NQR_line_MHz": 1.53}, "I": {"Vzz_1e21_V_per_m2": -0.47, "asymmetry": 0.0, "isotope": "127I", "quadrupole_coupling_size_MHz": 7.8, "highest_NQR_line_MHz": 2.34}}}, "structure": {"cell": {"a": 12.321}, "sites": [["Mn", "24c", 0, 0.25, 0.25], ["B", "24d", 0.25, 0, 0], ["B", "32e", 0.0794, 0.0794, 0.0794], ["O", "8a", 0, 0, 0], ["O", "96h", 0.022, 0.0938, 0.1798], ["I", "8b", 0.25, 0.25, 0.25]], "relaxed_in": "r²SCAN+U (U = 1.7 eV on Mn)", "starting_structure": "a calculated one from the Materials Project"}, "ground_state": {"method": "r²SCAN+U", "program": "dft", "energy_above_hull_meV_per_atom": 0, "magnetic_order": "antiferromagnetic"}, "notes_on_the_results": {"notes": ["By Löwdin's projections, B1's p orbital along the axis of Vzz holds 0.58 electrons, and the two across it 0.59 each on average; B2's p orbital along the axis of Vzz holds 0.56 electrons, and the two across it 0.59 each on average. These counts move charge from anions to cations, so they compare only between sites with like neighbours, and to about 0.03 electron. In our tests an imbalance of under 0.2 electron followed the gradient poorly.", "Where the asymmetry is near 1, Vzz's sign and axis say little."]}, "run_times": {"this_property": ["r²SCAN+U single point with electric field gradients (48 atoms, 5×5×5 k-mesh, spin-polarised): 87 s on 16 vCPUs (AMD EPYC).", "r²SCAN+U single point (48 atoms, 5×5×5 k-mesh, spin-polarised): 95 s on 16 vCPUs (AMD EPYC).", "Together these used 49 vCPU-minutes."]}}